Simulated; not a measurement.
{"formula": "Ca3Ag2", "space_group": "P4/mbm", "property": "orbital make-up of the electronic states", "method": {"name": "r²SCAN, with Löwdin's projections of the states", "program": "our DFT code", "known_error": "In our tests on 61 crystals, our DFT code and VASP agreed within 0.05 eV on a centre and 1 point on a share nine times in ten, but another choice of orbitals often changes a share by 10 to 60% of itself, and typically moves a centre by 0.1 eV, or by 0.3 for an early metal's d and 0.7 for a metal's p."}, "notes": ["Our DFT code projects the states on free atoms' orbitals, made orthogonal by Löwdin's method, and our own script averages over energy, so counts and shares are approximate.", "A shell's centre is the mean energy of the middle 80% of its filled states, over all its element's atoms, and its marks are the means around their 10% and 90% points. Its count includes its share of the bonds, so a formally empty shell has one too.", "Energies are from the Fermi level, and states are counted down to −12 eV. A shell may have gaps between its marks, so its centre is a mean and needn't be a level. Weight in a distant band can pull a mark far out, and the centre too.", "Densities of states are of both spins, and are converged to about 5%, except beside narrow peaks and in dips. Those at the Fermi level are averaged over about 0.1 eV, so beside a steep edge they take in its tail.", "The empty d shell of Ca is projected on for the shares, and not for the counts.", "The d shell of Ca is wide enough to take in part of the neighbours' states, so its weight at the Fermi level can be too high."], "caution": "Some of these results are doubtful; see the notes after them.", "structure": {"cell": {"a": 8.144, "c": 4.342}, "sites": [["Ca", "2a", 0, 0, 0], ["Ca", "4h", 0.1645, 0.6645, 0.5], ["Ag", "4g", 0.3742, 0.8742, 0]], "relaxed_in": "r²SCAN", "starting_structure": "a calculated one from the Open Quantum Materials Database"}, "values": {"filled_shells": {"Ag 4d": {"electrons_per_atom": 9.9, "centre_eV": -5.06, "lower_mark_eV": -5.5, "upper_mark_eV": -4.7}}, "states_at_the_fermi_level_per_eV_per_atom": 0.78, "mean_states_per_eV_per_atom_in_ranges_from_the_fermi_level": {"−1.5 to 0 eV": 0.45, "−0.3 to 0 eV": 0.57, "0 to 0.3 eV": 0.7, "0 to 1.5 eV": 0.91}, "shares_at_the_fermi_level_percent": {"Ca 3d": 53, "Ag 4d": 2, "the rest": 46}, "states_at_the_fermi_level_per_eV_per_atom_of_its_element": {"Ca 3d": 0.68, "Ag 4d": 0.032}}, "ground_state": {"method": "r²SCAN", "program": "our DFT code", "energy_above_hull_meV_per_atom": 2, "magnetic_order": "none"}, "notes_on_the_results": {"notes": ["Within 1.5 eV of the Fermi level the density of states, per eV and atom and averaged over about 0.1 eV, is highest (1.29) at +1.00 eV. Within 1.5 eV of the Fermi level it is lowest (0.31) at −0.80 eV.", "The rest of the states lies in shells that aren't named, such as most elements' outer s, or in no orbital, as between the atoms. At the Fermi level it is so large that the named shells are a poor description. Most metals' empty p shells aren't projected on, so their neighbours' counts and shares take in part of that weight."]}, "run_times": {"this_property": ["Our DFT code, r²SCAN single point with density of states, 2 runs (10 atoms, 200 k-points, 960-point k-mesh for the density of states): 18 s each on 16 vCPUs (AMD EPYC).", "Of these, the runs added for the analysis of the shells (methods run: r²SCAN) used 4.8 vCPU-minutes.", "Of these, the runs added for the analysis of the Fermi level (methods run: r²SCAN) used 4.8 vCPU-minutes.", "A calculation may also rest on runs that weren't added for it."]}}